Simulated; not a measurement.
{"formula": "CdP2", "space_group": "P4_32_12", "property": "electric field gradients and quadrupole couplings", "method": {"name": "r²SCAN", "program": "dft", "known_error": "In our tests on 74 crystals, 83 quadrupole couplings of various elements lay typically 10% from the measured ones, and within 25% four times in five, though small ones can be far off."}, "notes": ["The gradients are for atoms at rest. Vzz is the tensor's principal value of largest size. A site's number counts its element's sites in the structure's order.", "The remaining notes are on the crystal's structure and ground state.", "The gap in r²SCAN is typically 20 to 30% too narrow, by our tests."], "caution": "Some of these results are doubtful; see the notes after them.", "values": {"sites": {"Cd": {"Vzz_1e21_V_per_m2": -4.82, "asymmetry": 0.49, "Vzz_axis": "towards a neighbouring P"}, "P1": {"Vzz_1e21_V_per_m2": -8.58, "asymmetry": 0.85}, "P2": {"Vzz_1e21_V_per_m2": -7.95, "asymmetry": 0.84}}}, "structure": {"cell": {"a": 5.318, "c": 19.835}, "sites": [["Cd", "8b", 0.1264, 0.3478, 0.2016], ["P", "8b", 0.0202, 0.0231, 0.6261], ["P", "8b", 0.1925, 0.7147, 0.4348]], "relaxed_in": "r²SCAN", "starting_structure": "a calculated one from the Materials Project"}, "ground_state": {"method": "r²SCAN", "program": "dft", "energy_above_hull_meV_per_atom": 0, "magnetic_order": "none"}, "notes_on_the_results": {"notes": ["Where the asymmetry is near 1, Vzz's sign and axis say little."]}, "run_times": {"this_property": ["r²SCAN single point with electric field gradients (24 atoms, 64 k-points): 19 s on 4 vCPUs (AMD EPYC)."]}}